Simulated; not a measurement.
{"formula": "CaCoF4", "space_group": "I4_1/a", "property": "orbital make-up of the electronic states", "method": {"name": "r²SCAN+U (U = 2.3 eV on Co), with Löwdin's projections of the states", "program": "our DFT code", "known_error": "In our tests on eleven compounds of Cr to Ni, VASP's U, which acts on other orbitals than our DFT code's, gave the d states 1 to 9 points more of the valence edge, in one made the lowest empty state another band's, and moved the d states' centre up by up to 0.4 eV and the anion's p down by up to 0.6 in the five where those were compared, while another choice of orbitals often changes a share by 10 to 60% of itself."}, "notes": ["Our DFT code projects the states on free atoms' orbitals, made orthogonal by Löwdin's method, and our own script averages over energy, so counts and shares are approximate.", "A shell's centre is the mean energy of the middle 80% of its filled states, over all its element's atoms, and its marks are the means around their 10% and 90% points. Its count includes its share of the bonds, so a formally empty shell has one too.", "What a shell has below the lowest energy that is counted, as in the 2s bands of N, O and F, is left out, so its count can be short.", "Energies are from the valence-band top, and states are counted down to −12 eV. A shell may have gaps between its marks, so its centre is a mean and needn't be a level. Weight in a distant band can pull a mark far out, and the centre too.", "The U lowers the filled states of the shell that it acts on and raises the empty ones, so these figures depend on its size.", "The shares of the highest filled and the lowest empty state are means over any states that are degenerate with them. Those within 0.3 eV can differ, since a flatter band nearby can outweigh that state.", "The rest of the states lies in shells that aren't named, such as most elements' outer s, or in no orbital, as between the atoms. Most metals' empty p shells aren't projected on, so their neighbours' counts and shares take in part of that weight.", "The empty d shell of Ca is projected on for the shares, and not for the counts.", "The d shell of Ca is wide enough to take in part of the neighbours' states, so its weight in the filled states can be too high.", "The remaining notes are on the crystal's structure and ground state.", "In our tests on five chlorides and bromides, the gap in r²SCAN with a U was up to 1.5 eV too narrow. We have tested no fluoride, whose gap may be several eV too narrow.", "r²SCAN+U can choose the wrong magnetic order, or give one to a crystal that really has none."], "caution": "The crystal's structure or ground state is in some doubt; see the notes after the results.", "structure": {"origin_choice": 2, "cell": {"a": 5.26, "c": 10.854}, "sites": [["Ca", "4a", 0, 0.25, 0.125], ["Co", "4b", 0, 0.25, 0.625], ["F", "16f", 0.1942, 0.001, 0.2787]], "relaxed_in": "r²SCAN+U (U = 2.3 eV on Co)", "starting_structure": "a calculated one from the Alexandria database"}, "values": {"filled_shells": {"Co 3d": {"electrons_per_atom": 7.1, "centre_eV": -2.09, "lower_mark_eV": -5.1, "upper_mark_eV": -0.1}, "F 2p": {"electrons_per_atom": 5.8, "centre_eV": -3.48, "lower_mark_eV": -5.0, "upper_mark_eV": -1.9}}, "shares_within_0.3_eV_of_the_valence_band_top_percent": {"Co 3d": 85, "F 2p": 14}, "shares_within_0.3_eV_of_the_conduction_band_bottom_percent": {"Co 3d": 92, "F 2p": 5, "Ca 3d": 1, "the rest": 2}, "shares_of_the_highest_filled_state_percent": {"Co 3d": 84, "F 2p": 15}, "shares_of_the_lowest_empty_state_percent": {"Co 3d": 92, "F 2p": 5, "Ca 3d": 1, "the rest": 3}}, "ground_state": {"method": "r²SCAN+U", "program": "our DFT code", "energy_above_hull_meV_per_atom": 25, "magnetic_order": "antiferromagnetic"}, "notes_on_the_results": {"notes": ["The remaining notes are on the crystal's structure and ground state.", "The electrons with a U may settle in several states, and this is the lowest that a search found in this cell."]}, "run_times": {"this_property": ["Our DFT code, r²SCAN+U single point with density of states, 2 runs (12 atoms, 6×6×6 k-mesh, 12×12×12 k-mesh for the density of states, spin-polarised): 65 to 67 s each on 16 vCPUs (AMD EPYC).", "Of these, the runs added for the analysis of the shells (methods run: r²SCAN+U) used 18 vCPU-minutes.", "Of these, the runs added for the analysis of the band edges (methods run: r²SCAN+U) used 17 vCPU-minutes.", "A calculation may also rest on runs that weren't added for it."]}}